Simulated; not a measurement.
{"formula": "Y4BiSb2Se", "space_group": "P2/m", "property": "electric field gradients and quadrupole couplings", "method": {"name": "r²SCAN+rVV10", "program": "dft", "known_error": "In our tests on 74 crystals, 83 quadrupole couplings of various elements lay typically 10% from the measured ones, and within 25% four times in five, though small ones can be far off."}, "notes": ["The gradients are for atoms at rest. Vzz is the tensor's principal value of largest size. A coupling is the size of eQVzz/h, for the isotope's tabulated quadrupole moment Q (Stone, IAEA, INDC(NDS)-0833, 2021, and for Bi arXiv:2503.19488). A site's number counts its element's sites in the structure's order. The gradients are calculated with harder PAW data than usual, which can change the gradients at elements other than Bi by about a tenth.", "Spin–orbit coupling is left out, which can move the gradients at and beside Bi and Sb. In our tests it moved some heavy elements' by next to nothing, and Bi's in Bi₂Se₃ by over half."], "caution": "Some of these results are doubtful; see the notes after them.", "structure": {"cell": {"a": 7.484, "b": 4.323, "c": 7.488, "beta": 109.52}, "sites": [["Y", "2m", 0.2486, 0, 0.7448], ["Y", "2n", 0.2516, 0.5, 0.2559], ["Bi", "1a", 0, 0, 0], ["Sb", "1e", 0.5, 0.5, 0], ["Sb", "1g", 0.5, 0, 0.5], ["Se", "1f", 0, 0.5, 0.5]], "relaxed_in": "r²SCAN+rVV10", "starting_structure": "a calculated one from the Alexandria database"}, "values": {"sites": {"Y1": {"Vzz_1e21_V_per_m2": -3.22, "asymmetry": 0.15}, "Y2": {"Vzz_1e21_V_per_m2": 3.29, "asymmetry": 0.01}, "Bi": {"Vzz_1e21_V_per_m2": 4.09, "asymmetry": 0.3, "Vzz_axis": "along c", "isotope": "209Bi", "quadrupole_coupling_size_MHz": 41.7, "highest_NQR_line_MHz": 6.91}, "Sb1": {"Vzz_1e21_V_per_m2": 1.19, "asymmetry": 0.25, "isotope": "121Sb", "quadrupole_coupling_size_MHz": 15.6, "highest_NQR_line_MHz": 4.63}, "Sb2": {"Vzz_1e21_V_per_m2": 2.03, "asymmetry": 0.74, "isotope": "121Sb", "quadrupole_coupling_size_MHz": 26.7, "highest_NQR_line_MHz": 7.37}, "Se": {"Vzz_1e21_V_per_m2": 2.03, "asymmetry": 0.4}}}, "ground_state": {"method": "r²SCAN+rVV10", "program": "dft", "energy_above_hull_meV_per_atom": 13, "magnetic_order": "none"}, "notes_on_the_results": {"notes": ["At Bi, a coarser mesh of k-points changes the gradient by 5%.", "By Löwdin's projections, Bi's p orbital along the axis of Vzz holds 1.33 electrons, and the two across it 1.32 each on average. These counts move charge from anions to cations, so they compare only between sites with like neighbours, and to about 0.03 electron. In our tests an imbalance of under 0.2 electron followed the gradient poorly.", "At Y1, Y2, Sb1, Sb2 and Se, a coarser mesh of k-points may change the gradient by up to a quarter, or by 0.04 × 10²¹ V/m² where it is small."]}, "run_times": {"this_property": ["r²SCAN+rVV10 single point with electric field gradients, 2 runs (8 atoms, 800 eV cutoff): 59 s (864 k-points) and 2.0 min (1,760 k-points) on 16 vCPUs (AMD EPYC).", "r²SCAN+rVV10 single point (8 atoms, 384 k-points): 14 s on 16 vCPUs (AMD EPYC).", "Together these used 52 vCPU-minutes."]}}